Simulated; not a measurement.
{"step": "SiHF* → SiF* + H*", "face": "MnP-type RhSi(011)", "about": "Part of a network of reactions for the thermal atomic layer deposition of RhSi on itself. The slab was cut from the crystal at rev-vdW-DF2's lattice (a = 5.570, b = 3.107, c = 6.393 Å), and is 7.0 Å thick, with its lowest 50% of atoms held and Si outermost. In rev-vdW-DF2 it had the lowest surface energy of 38 endings of 9 low-index faces that aren't polar, each in its smallest cell, at chemical potentials midway between those of the film's equilibria with its two neighbouring solids. In rev-vdW-DF2's tests of this slab with Cl, CO and an adatom, a finer k-mesh than the energies' moved an energy of adsorption by up to 0.02 eV (1.2%), and more held layers by 0.05 eV (3.8%), where the percentages are of those energies' mean size. The film is taken to be this form of the crystal, though it may grow in another, or be amorphous.", "method": "Plane-wave PAW DFT in our DFT code. rev-vdW-DF2 made the structures and vibrations, from starts that learned potentials proposed, and r²SCAN+rVV10, optB88-vdW and RPBE are single points on those structures. optB88-vdW is close kin to rev-vdW-DF2, so their agreement shows little, and RPBE has no dispersion, so it binds large fragments too weakly. A star marks what is adsorbed. Each fragment is alone in its cell on a clean face, where a film that grows is crowded and rough. Energies are electronic, with no zero-point energy unless they say so. The slab is Rh48Si48, with its lowest 48 atoms held, in a cell of 1.58 nm² by 22.5 Å, with a dipole correction. Its k-mesh is 2×2 shifted for structures and 2×2 shifted for energies, which are extrapolated from a Gaussian smearing of 0.2 eV. Each energy had a search for lower electronic states. rev-vdW-DF2's also tested for a magnet, and the other methods have spin only where it found one. Wavenumbers are with the slab held still, so by the reduced mass the stretch of a bond to one of its atoms is too low, by up to about half where that atom is much the lighter. Reactants and products are each at their lowest found, and apart, from runs that aren't among those timed here. Atoms count as bonded within 1.22 times the sum of their covalent radii plus 0.1 Å, and hollows of different stacking aren't told apart.", "search": "The learned potential PET-MAD began 18 scans and 40 guesses with the bonds half made, and refined the lowest, which it also tried at 24 other places. Another learned potential climbed from 32 copies of the lowest tops. DFT tried 3 of the lowest paths, and a lower one may exist. Moves between sites and conformers are taken to be faster than the step. One calculator jumped between all these structures, which is the likely cause of any warning on its trajectory's energy.", "known_errors": ["Against 15 barriers of small molecules on Ru, Rh, Ir and NiAl, derived from measurements (three are those of functionals that match molecular beams, one of them RPBE), the mean absolute error was 0.41 eV (46% of the mean size) in rev-vdW-DF2, 0.50 (55%) in r²SCAN+rVV10, 0.35 (39%) in optB88-vdW and 0.16 (18%) in RPBE. On average rev-vdW-DF2 put the 7 from the gas 0.56 eV (77%) too low, the 5 splittings on the surface 0.29 eV (31%) too low and the 3 recombinations 0.28 eV (22%) too high. In rev-vdW-DF2, 29 differences between them of over 0.2 eV (0.87 on average) were 58% off, and 86% had the right sign. So rev-vdW-DF2 missed our pass mark (0.2 eV and 25%, with differences under 50% off and 85% right in sign). RPBE met it. Trends between faces are barely tested. No measured case had a halogen, a precursor or a large ligand, or was on Mo or a silicide.", "A random 162 steps were searched again on PET-MAD alone, about three times as hard and from another seed. In rev-vdW-DF2 its top was over 0.1 eV lower (about 14% of a typical barrier) in 24, and that much higher in 11. Only 10 of the lower ones were converged saddles that lead to the products, and those were at most 0.5 eV lower.", "As a test of the program alone, VASP made r²SCAN+rVV10 single points on the same structures for 1099 steps of smaller fragments without spin. Its barriers differed from our DFT code's by a mean 0.004 eV (0.6% of their mean size), and by at most 0.03."], "outcome": "The top is a saddle that was converged on DFT's forces, with a negative curvature along its mode. DFT relaxations from its two sides gave the structures before and after it. Those could stop at 0.05 eV/Å, so either may be a shelf and no true minimum.", "top_above_the_reactants_eV": {"rev-vdW-DF2": 0.41, "r²SCAN+rVV10": 0.45, "optB88-vdW": 0.45, "RPBE": 0.32, "range": "0.13 eV, 32% of their mean size (0.04 eV without RPBE)"}, "reaction_energy_eV": {"rev-vdW-DF2": 0.08, "r²SCAN+rVV10": 0.09, "optB88-vdW": 0.08, "RPBE": -0.1, "range": "0.19 eV, of values near zero (0.01 eV without RPBE)", "signs": "differ, but only by RPBE's"}, "rates": {"about": "By transition-state theory, at kT/h over the highest in free energy of the top and the two sides, with no tunnelling, diffusion or count of equivalent paths. Where two fragments meet, a constant is per site, and is to be multiplied by both coverages. The adsorbate's atoms vibrate harmonically on a rigid slab, with imaginary modes and those under 50 cm⁻¹ raised to that, which understates the entropy of what is loosely bound.", "°C": [200, 300, 400], "forward": {"rev-vdW-DF2_zero_point_change_to_the_top_eV": -0.05, "rev-vdW-DF2_prefactor_over_the_top_at_300_°C_per_s": "2.3e+12", "log10_rate_constant_per_s": {"rev-vdW-DF2": [8.5, 9.2, 9.7], "r²SCAN+rVV10": [8.0, 8.8, 9.3], "optB88-vdW": [8.1, 8.8, 9.4], "RPBE": [9.4, 10.0, 10.3], "range": [1.4, 1.2, 1.0], "range_without_RPBE": [0.5, 0.4, 0.4]}}, "backward": {"rev-vdW-DF2_zero_point_change_to_the_top_eV": -0.03, "rev-vdW-DF2_prefactor_over_the_top_at_300_°C_per_s": "2.7e+12", "log10_rate_constant_per_s": {"rev-vdW-DF2": [9.2, 9.8, 10.2], "r²SCAN+rVV10": [8.9, 9.5, 9.9], "optB88-vdW": [8.8, 9.4, 9.9], "RPBE": [8.3, 9.0, 9.5], "range": [0.9, 0.8, 0.7], "range_without_RPBE": [0.4, 0.4, 0.3]}}}, "in_rev-vdW-DF2": {"apart": {"SiHF*": "Si to 2 Rh", "SiF*": "Si to 3 Rh and 2 Si", "H*": "H to 1 Si"}, "along_the_path": {"before": {"eV_against_the_top_on_the_structures_mesh": -0.4, "parting_Si2–H3_Å": 1.5, "bonded": "Si to 2 Rh"}, "top": {"eV_against_the_top_on_the_structures_mesh": 0.0, "parting_Si2–H3_Å": 1.66, "bonded": "Si to 3 Rh and 2 Si; H to 1 Si"}, "after": {"eV_against_the_top_on_the_structures_mesh": -0.28, "parting_Si2–H3_Å": 2.85, "bonded": "Si to 3 Rh and 2 Si; H to 1 Si"}}, "at_the_top": {"bonds_to_the_slab_Å": {"Si2–Rh(s)": [2.33, 2.46, 2.97], "Si2–Si(s)": [2.68, 2.7], "H3–Si(s)": [1.76]}, "own_bonds_Å": {"F1–Si2": 1.62, "Si2–H3": 1.66}, "bader_charge_e": 0.11, "bader_charges_e": {"F1": -0.85, "Si2": 1.61, "H3": -0.65}, "work_function_eV": {"clean": 4.84, "with_it": 4.96}, "d_band_centre_of_the_bonded_atoms_when_clean_eV": -2.07, "largest_move_of_a_slab_atom_Å": 0.2, "wavenumbers_cm-1": "52i 97 148 204 306 406 816 1030 1339", "structure_Å": "F1 0.00 0.00 2.62; Si2 -0.02 0.52 1.09; H3 -0.56 2.04 1.47; Si(s) 0.15 1.35 -1.48; Rh(s) 0.79 -0.89 -0.59; Rh(s) -1.81 0.08 -0.53; Rh(s) 2.31 1.63 -0.39; Si(s) -1.60 2.45 0.11"}}, "run_times": ["a search for a fragment's poses with the learned potential PET-MAD (99 atoms): 167 s on 16 vCPUs (AMD EPYC).", "a search for a step's saddles with the learned potential PET-MAD (99 atoms): 557 s on 16 vCPUs (AMD EPYC).", "rev-vdW-DF2 search for a saddle and its ends in our DFT code, with the learned potential PET-MAD choosing the steps (99 atoms): 1,446 s on 16 vCPUs (AMD EPYC).", "rev-vdW-DF2 relaxation of a slab in our DFT code (96 atoms): 34 s on 16 vCPUs (AMD EPYC).", "rev-vdW-DF2 single point on a slab in our DFT code, with a search for lower electronic states, 3 runs (96 to 99 atoms): 20 to 224 s each on 16 vCPUs (AMD EPYC).", "r²SCAN+rVV10 single point on a slab in our DFT code, with a search for lower electronic states, 2 runs (96 to 99 atoms): 98 to 129 s each on 16 vCPUs (AMD EPYC).", "optB88-vdW single point on a slab in our DFT code, with a search for lower electronic states, 2 runs (96 to 99 atoms): 33 to 34 s each on 16 vCPUs (AMD EPYC).", "RPBE single point on a slab in our DFT code, with a search for lower electronic states, 2 runs (96 to 99 atoms): 19 to 29 s each on 16 vCPUs (AMD EPYC).", "searches for saddles and their ends with a learned potential, and not DFT (99 atoms): 8 s on one shared H100.", "rev-vdW-DF2 force constants of an adsorbate by finite differences in our DFT code (99 atoms): 239 s on 16 vCPUs (AMD EPYC)."]}